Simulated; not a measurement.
{"formula": "Ba3CrNb2O9", "space_group": "P-3m1", "property": "lattice thermal conductivity", "of": {"temperature_K": 600}, "method": {"name": "the phonons' Boltzmann equation with three-phonon, four-phonon and isotope scattering but none by electrons or spins, and wave-like tunnelling between branches, on forces from r²SCAN+U", "program": "The DFT code, phono3py 4.13 and FourPhonon 1.3, with our own scripts for the force constants", "known_error": "In our test on six metals, against the lattice's part in published calculations that have the electrons' scattering, three came within 15% and three were about 2 to 4 times too high, and four carbides and nitrides that we checked for their high values were 4 to 9 times too high."}, "notes": ["The crystal is taken as perfectly ordered, and any mixing of its elements on one kind of site, as in a solid solution, would usually lower the conductivity, and greatly if their masses differ widely.", "The conductivity is a mean over directions, for the perfect lattice as it is at 0 K, whether or not that survives to this temperature.", "The force constants were fitted to the forces in 84 randomly displaced supercells, without the long-range forces of Born charges, which need a gap.", "The forces are those of the ferromagnetic state that was calculated, at 0 K. Heat that the spins carry is left out, and so is their scattering of phonons. That scattering would lower the lattice's part, above all where the spins are disordered.", "The strongest bonds set the cubic forces' share, which says little of a loosely held atom.", "The carriers' medians are weighted by the heat that each mode carries, and that of the free path needn't be the product of the other two. These medians follow whichever modes still carry the heat, so more scattering can raise them.", "Branches are counted from the lowest at each wavevector.", "The phonons' mesh has 567 wavevectors, and a listed mode's share of the heat is that of all its equivalent wavevectors together. The modes nearest Γ also stand for the longer waves that the mesh misses, so their shares, and those of the lowest frequencies, depend on the mesh.", "Tunnelling between branches is in the conductivity, and is left out of the shares of the heat and of the medians.", "An element's sites are numbered in the order in which the structure lists them.", "The heat capacity and the diffusivity too are the vibrations' alone.", "The supercells' electrons are smeared by 0.2 eV, which weakens any anomaly that comes from the Fermi surface.", "Wavevectors q are in the reciprocal axes of the conventional cell.", "The remaining notes are on the crystal's structure and ground state.", "r²SCAN+U can choose the wrong magnetic order, or give one to a crystal that really has none."], "caution": "Some of these results are doubtful; see the notes after them.", "structure": {"cell": {"a": 5.73, "c": 7.025}, "sites": [["Ba", "1a", 0, 0, 0], ["Ba", "2d", "1/3", "2/3", 0.3371], ["Cr", "1b", 0, 0, 0.5], ["Nb", "2d", "1/3", "2/3", 0.8252], ["O", "3e", 0.5, 0, 0], ["O", "6i", 0.1666, 0.8334, 0.6669]], "relaxed_in": "r²SCAN+U (U = 1 eV on Cr)", "starting_structure": "a calculated one from the Open Quantum Materials Database"}, "values": {"conductivity_W_per_m_K": 4.6, "conductivity_by_axis_W_per_m_K": {"a": 4.6, "b": 4.6, "c": 4.7}, "isotopically_pure_conductivity_W_per_m_K": 4.6, "conductivity_in_100_nm_grains_W_per_m_K": 3.4, "frequency_below_which_heat_is_carried_in_100_nm_grains_cm-1": {"50%": 87, "90%": 357}, "percent_of_heat_by_the_lowest_three_branches_in_100_nm_grains": 57, "lattice_thermal_diffusivity_mm2_per_s": 1.6, "isochoric_heat_capacity_MJ_per_m3_K": 2.94, "heat_carriers": {"median_free_path_nm": 30, "median_speed_km_per_s": 3.2, "median_lifetime_ps": 8.3, "percent_of_heat_capacity_that_carries_half_the_heat": 0.54}, "frequency_below_which_heat_is_carried_cm-1": {"50%": 65, "90%": 292}, "percent_of_heat_by_frequency_cm-1": {"0 to 50": 36, "50 to 100": 34, "100 to 150": 4, "150 to 200": 7, "200 to 250": 5, "250 to 300": 5, "300 to 350": 2, "350 to 400": 4, "over 400": 4}, "percent_of_heat_by_branch": {"1": 20, "2": 25, "3": 24, "4": 1, "5": 1, "6": 1, "7 to 45": 29}, "modes_that_carry_the_most_heat": [{"branch": 3, "at": "q = (1/9, 0, 0)", "equivalent_wavevectors": 6, "frequency_cm-1": 50, "speed_km_per_s": 6.2, "lifetime_ps": 22, "percent_of_heat": 8.5}, {"branch": 3, "at": "q = (0, 0, 1/7)", "equivalent_wavevectors": 2, "frequency_cm-1": 45, "speed_km_per_s": 6.4, "lifetime_ps": 33, "percent_of_heat": 4.4}, {"branch": 1, "at": "q = (1/9, 0, 0)", "equivalent_wavevectors": 6, "frequency_cm-1": 29, "speed_km_per_s": 3.8, "lifetime_ps": 29, "percent_of_heat": 4.1}, {"branch": 3, "at": "q = (1/9, 0, 1/7)", "equivalent_wavevectors": 6, "frequency_cm-1": 66, "speed_km_per_s": 5.7, "lifetime_ps": 14, "percent_of_heat": 3.7}, {"branch": 2, "at": "q = (0, 1/9, 1/7)", "equivalent_wavevectors": 6, "frequency_cm-1": 39, "speed_km_per_s": 3.6, "lifetime_ps": 30, "percent_of_heat": 3.3}, {"branch": 1, "at": "q = (0, 1/9, 1/7)", "equivalent_wavevectors": 6, "frequency_cm-1": 38, "speed_km_per_s": 3.6, "lifetime_ps": 28, "percent_of_heat": 3.1}, {"branch": 2, "at": "q = (1/9, 0, 1/7)", "equivalent_wavevectors": 6, "frequency_cm-1": 39, "speed_km_per_s": 3.6, "lifetime_ps": 27, "percent_of_heat": 3.0}, {"branch": 2, "at": "q = (1/9, 0, 0)", "equivalent_wavevectors": 6, "frequency_cm-1": 29, "speed_km_per_s": 3.8, "lifetime_ps": 21, "percent_of_heat": 2.9}], "heat_capacity_weighted_anharmonic_linewidth_percent_of_frequency": 3.6, "cubic_forces_at_classical_thermal_displacements_percent_of_harmonic": 20, "four_phonon_percent_of_heat_carrying_phonons_scattering": 7, "tunnelling_percent_of_conductivity": 13}, "ground_state": {"method": "r²SCAN+U", "program": "dft", "energy_above_hull_meV_per_atom": 7, "magnetic_order": "ferromagnetic"}, "notes_on_the_results": {"notes": ["In r²SCAN+U the crystal has no gap, or one of under 0.1 eV. Heat that electrons carry, which is most of a good metal's, is left out, and so is their scattering of phonons. In our test, InAs, InSb and black phosphorus, whose calculated gaps are under 0.1 eV, came within 13% of their measured conductivities. Cu, TiC and θ-TaN came within 15% of the lattice's part in published calculations that have that scattering, but W was 4 times as high. Al was about 2 to 3.5 times as high as published even without it. TiN, HfN, TaC and NbC, which were checked for their high values, were 4 to 9 times as high as published lattice parts.", "The conductivity would be 7% higher without four-phonon scattering, and unchanged in the relaxation-time approximation.", "Our own correction for the longest sound waves, which phono3py's mesh samples poorly, gives 14% of the conductivity.", "The grains' walls are taken to scatter every phonon. The conductivity in grains includes 0.59 W/(m K) of tunnelling, which was calculated again with the walls' scattering added to the modes' widths.", "Tunnelling isn't calculated again for the mean values without four-phonon scattering and with one isotope of each element, but is held at 0.59 W/(m K).", "By the fitted force constants, the lowest optical mode at Γ is 110 cm⁻¹, moving the atoms mostly along c, with 95% of its kinetic energy on Ba (74% on Ba1 and 21% on Ba2); and the lowest mode of the waves that double the cell, at A, is 75 cm⁻¹, moving the atoms mostly perpendicular to c, with 69% of its kinetic energy on Ba (41% on Ba1 and 28% on Ba2) and 22% on Nb. A mode can be low because its atoms are heavy, so these shares needn't show which atom is held most loosely.", "A separate calculation of its harmonic spectrum, by frozen waves, found no imaginary mode at its own wavevectors.", "The remaining notes are on the crystal's structure and ground state.", "The lowest calculated mixture of competing phases rests on the fitted energy of Cr, with which that metal's compounds are usually off by 0.1 eV for each of its atoms, and seldom by over 0.3. Alloys and other metal-rich compounds of Cr are left out in r²SCAN+U, and one of them might lower the mixture.", "The Cr ions lie on a symmetry axis and, by a rough count from the net moment, may have their d level partly filled. Uniform strains that split it led to no clearly lower state, but no run started from a Jahn–Teller distortion that alternates from ion to ion. So r²SCAN+U could have missed a gap that needs such a distortion, or an order of the orbitals or charges.", "The ground state's Fermi level lies about 0.7 eV above a gap of about 1.7 eV, with 1 electron between them for every 15 atoms.", "The crystal comes out as a metal with its U, which suits insulators: a U favours moments, and an order of charges or orbitals that would open a gap can be missed."]}, "run_times": {"this_property": ["Drawing of randomly displaced supercells: 2 s on 4 vCPUs (AMD EPYC).", "r²SCAN+U single point, 88 runs (spin-polarised): from 34 s (45 atoms, 3×3×3 k-mesh) to 3.7 min (75 atoms, 25 k-points) on 16 vCPUs (AMD EPYC), summing to 2.1 h.", "phono3py and FourPhonon, phonon Boltzmann transport with three-phonon scattering and randomly sampled four-phonon processes, after a fit of force constants to given forces (15 atoms, 567 three-phonon q-points): 4.2 min on 16 vCPUs (AMD EPYC).", "Together these used 35 vCPU-hours."]}}